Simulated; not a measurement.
{"material": "amorphous Ca₀.₅Ti₀.₅O₁.₀₉N₀.₂₇ on 4H-SiC", "family": "amorphous insulators on GaN and silicon carbide", "design": {"channel": "4H-SiC", "host": "Ti", "guest": "Ca", "share": 0.5, "nitrogen": 0.2}, "what": "one periodic stack of amorphous Ca₀.₅Ti₀.₅O₁.₀₉N₀.₂₇ and 4H-SiC(0001), with two interfaces", "formula": "Ca22Ti22C120H24N14O57Si120", "method": "Quenched from the melt with the learned potential PET-MAD, and partly relaxed in r²SCAN with the channel's inner planes held. The barriers use this stack's line-up, HSE06 edges for the channel, and dielectric-dependent PBE0 edges for the vibrating glass. The channel is two mirrored halves, whose backs are capped with hydrogen and face each other across a gap.", "check_against_measurements": {"summary": "Barriers for holes were compared with 18 photoemission values from three groups, mostly of simple oxides on GaN. A change of insulator within one group's values was 0.63 eV off, against 1.03 eV for predicting no change, but among the metal oxides alone it was hardly better than predicting no change. Barriers for electrons failed the same check (1.6 eV off, no better than no change), and oxynitrides, the interface's own dipole and the other properties are unchecked.", "properties": {"barrier for holes": {"bar": "missed, with an error in a change of 0.63 eV, where 0.5 was allowed and predicting no change gives 1.03", "least_change_taken_as_resolved": "0.65 eV"}}, "failed": {"barrier for electrons": "an error in a change of 1.63 eV, against a bar of 0.50 and 1.60 for predicting no change"}}, "known_limit": "Against 12 measured cases on GaN and SiC, ten of this method's conduction edges were within about 0.8 eV, as often high as low. MgO's was about 3 eV too low, and that of an oxide of Al and Ti 1.5 eV too high. So a change in the barrier for electrons between insulators was no better than predicting none.", "caveats": ["By our own rule, a cell is partly crystallised if its cations' strongest Bragg peak is over half a perfect crystal's. Glassy ones have 0.15 to 0.4 of it, and some lie between.", "The hybrid's gaps of these glasses can miss those of real films by about 2 eV either way. Silica's is 9.9 eV against a measured 8.9 (Afanas'ev and Stesmans, 2000), and MgO's barriers on GaN are 2.3 eV for holes and 0.1 for electrons, against a measured 1.2 and 2.8 (Supardan and colleagues, 2019)."], "quench_ps": 14.1, "partly_crystallised": false, "strongest_bragg_peak_of_the_cations": 0.231, "barriers_ev": {"electrons": -0.288, "holes": 1.727}, "r2scan_gap_at_one_k_point_ev": 1.459, "largest_force_left_ev_angstrom": 0.234, "structure_from_learned_potential": {"lattice_angstrom": [[9.228, 5.328, 0.0], [-9.228, 5.328, 0.0], [0.0, 0.0, 46.095]], "sites_fractional": [["Si", 0.0071, 0.5102, 0.5933], ["Si", 0.1688, 0.8373, 0.5942], ["Si", 0.0024, 0.0014, 0.5938], ["Si", 0.1693, 0.3329, 0.5966], ["Si", 0.3375, 0.6734, 0.5951], ["Si", 0.3353, 0.1679, 0.5946], ["Si", 0.5039, 0.4965, 0.5966], ["Si", 0.6698, 0.8376, 0.5954], ["Si", 0.5023, 0.0106, 0.5949], ["Si", 0.6789, 0.3363, 0.5954], ["Si", 0.8361, 0.671, 0.5955], ["Si", 0.8329, 0.1621, 0.5934], ["C", 0.1733, 0.6729, 0.5801], ["C", 0.3331, 0.0022, 0.5806], ["C", 0.1688, 0.1693, 0.5809], ["C", 0.3361, 0.5023, 0.5833], ["C", 0.5035, 0.8387, 0.582], ["C", 0.5054, 0.3328, 0.5817], ["C", 0.6671, 0.6682, 0.5822], ["C", 0.8354, 0.9986, 0.5801], ["C", 0.6715, 0.1686, 0.58], ["C", 0.8392, 0.5069, 0.5808], ["C", 0.0021, 0.8354, 0.5806], ["C", 0.0023, 0.336, 0.5825], ["Si", 0.168, 0.668, 0.5396], ["Si", 0.3331, 0.0005, 0.5399], ["Si", 0.1671, 0.1673, 0.54], ["Si", 0.3337, 0.5002, 0.5409], ["Si", 0.5006, 0.8342, 0.5405], ["Si", 0.501, 0.3332, 0.5405], ["Si", 0.6666, 0.6668, 0.5407], ["Si", 0.8332, 0.9991, 0.5396], ["Si", 0.6672, 0.167, 0.5398], ["Si", 0.8341, 0.5014, 0.54], ["Si", 0.0002, 0.8335, 0.5399], ["Si", 0.0004, 0.3337, 0.5405], ["C", 0.1667, 0.5, 0.5264], ["C", 0.3333, 0.8333, 0.5264], ["C", 0.1667, 1.0, 0.5264], ["C", 0.3333, 0.3333, 0.5264], ["C", 0.5, 0.6667, 0.5264], ["C", 0.5, 0.1667, 0.5264], ["C", 0.6667, 0.5, 0.5264], ["C", 0.8333, 0.8333, 0.5264], ["C", 0.6667, 1.0, 0.5264], ["C", 0.8333, 0.3333, 0.5264], ["C", 0.0, 0.6667, 0.5264], ["C", 0.0, 0.1667, 0.5264], ["Si", 0.1667, 0.5, 0.4853], ["Si", 0.3333, 0.8333, 0.4853], ["Si", 0.1667, 1.0, 0.4853], ["Si", 0.3333, 0.3333, 0.4853], ["Si", 0.5, 0.6667, 0.4853], ["Si", 0.5, 0.1667, 0.4853], ["Si", 0.6667, 0.5, 0.4853], ["Si", 0.8333, 0.8333, 0.4853], ["Si", 0.6667, 1.0, 0.4853], ["Si", 0.8333, 0.3333, 0.4853], ["Si", 0.0, 0.6667, 0.4853], ["Si", 0.0, 0.1667, 0.4853], ["C", 0.1667, 0.6667, 0.4716], ["C", 0.3333, 0.0, 0.4716], ["C", 0.1667, 0.1667, 0.4716], ["C", 0.3333, 0.5, 0.4716], ["C", 0.5, 0.8333, 0.4716], ["C", 0.5, 0.3333, 0.4716], ["C", 0.6667, 0.6667, 0.4716], ["C", 0.8333, 0.0, 0.4716], ["C", 0.6667, 0.1667, 0.4716], ["C", 0.8333, 0.5, 0.4716], ["C", 0.0, 0.8333, 0.4716], ["C", 0.0, 0.3333, 0.4716], ["Si", 0.1667, 0.6667, 0.4306], ["Si", 0.3333, 0.0, 0.4306], ["Si", 0.1667, 0.1667, 0.4306], ["Si", 0.3333, 0.5, 0.4306], ["Si", 0.5, 0.8333, 0.4306], ["Si", 0.5, 0.3333, 0.4306], ["Si", 0.6667, 0.6667, 0.4306], ["Si", 0.8333, 0.0, 0.4306], ["Si", 0.6667, 0.1667, 0.4306], ["Si", 0.8333, 0.5, 0.4306], ["Si", 0.0, 0.8333, 0.4306], ["Si", 0.0, 0.3333, 0.4306], ["C", 1.0, 0.5, 0.4171], ["C", 0.1667, 0.8333, 0.4171], ["C", 0.0, 0.0, 0.4171], ["C", 0.1667, 0.3333, 0.4171], ["C", 0.3333, 0.6667, 0.4171], ["C", 0.3333, 0.1667, 0.4171], ["C", 0.5, 0.5, 0.4171], ["C", 0.6667, 0.8333, 0.4171], ["C", 0.5, 1.0, 0.4171], ["C", 0.6667, 0.3333, 0.4171], ["C", 0.8333, 0.6667, 0.4171], ["C", 0.8333, 0.1667, 0.4171], ["Si", 1.0, 0.5, 0.376], ["Si", 0.1667, 0.8333, 0.376], ["Si", 0.0, 0.0, 0.376], ["Si", 0.1667, 0.3333, 0.376], ["Si", 0.3333, 0.6667, 0.376], ["Si", 0.3333, 0.1667, 0.376], ["Si", 0.5, 0.5, 0.376], ["Si", 0.6667, 0.8333, 0.376], ["Si", 0.5, 1.0, 0.376], ["Si", 0.6667, 0.3333, 0.376], ["Si", 0.8333, 0.6667, 0.376], ["Si", 0.8333, 0.1667, 0.376], ["C", 0.1667, 0.6667, 0.3623], ["C", 0.3333, 0.0, 0.3623], ["C", 0.1667, 0.1667, 0.3623], ["C", 0.3333, 0.5, 0.3623], ["C", 0.5, 0.8333, 0.3623], ["C", 0.5, 0.3333, 0.3623], ["C", 0.6667, 0.6667, 0.3623], ["C", 0.8333, 0.0, 0.3623], ["C", 0.6667, 0.1667, 0.3623], ["C", 0.8333, 0.5, 0.3623], ["C", 0.0, 0.8333, 0.3623], ["C", 0.0, 0.3333, 0.3623], ["H", 0.1667, 0.6667, 0.3391], ["H", 0.3333, 0.0, 0.3391], ["H", 0.1667, 0.1667, 0.3391], ["H", 0.3333, 0.5, 0.3391], ["H", 0.5, 0.8333, 0.3391], ["H", 0.5, 0.3333, 0.3391], ["H", 0.6667, 0.6667, 0.3391], ["H", 0.8333, 0.0, 0.3391], ["H", 0.6667, 0.1667, 0.3391], ["H", 0.8333, 0.5, 0.3391], ["H", 0.0, 0.8333, 0.3391], ["H", 0.0, 0.3333, 0.3391], ["Si", 0.9979, 0.4998, 0.9984], ["Si", 0.1551, 0.827, 0.0002], ["Si", 0.9735, 0.9773, 0.0044], ["Si", 0.1621, 0.3382, 0.9968], ["Si", 0.3339, 0.6683, 0.997], ["Si", 0.316, 0.1544, 0.9983], ["Si", 0.4947, 0.4968, 0.9994], ["Si", 0.6838, 0.8322, 0.0026], ["Si", 0.5057, 0.0099, 0.9948], ["Si", 0.668, 0.3442, 0.9993], ["Si", 0.8314, 0.6895, 0.0023], ["Si", 0.8334, 0.1615, 0.0004], ["C", 0.1661, 0.665, 0.0126], ["C", 0.3295, 0.9949, 0.0118], ["C", 0.1513, 0.1606, 0.0114], ["C", 0.3295, 0.4998, 0.0124], ["C", 0.5067, 0.8367, 0.0098], ["C", 0.4907, 0.3267, 0.0123], ["C", 0.6569, 0.6582, 0.0161], ["C", 0.828, 0.0024, 0.0181], ["C", 0.6695, 0.174, 0.0121], ["C", 0.8357, 0.5123, 0.012], ["C", 0.0015, 0.8331, 0.0178], ["C", 0.9968, 0.3341, 0.0128], ["Si", 0.1668, 0.666, 0.0539], ["Si", 0.3335, 0.9993, 0.0534], ["Si", 0.1639, 0.166, 0.0538], ["Si", 0.3323, 0.5001, 0.0537], ["Si", 0.5014, 0.8343, 0.0531], ["Si", 0.4979, 0.3314, 0.0538], ["Si", 0.6645, 0.6646, 0.056], ["Si", 0.8325, 0.0009, 0.057], ["Si", 0.6667, 0.1676, 0.0536], ["Si", 0.8343, 0.5027, 0.0541], ["Si", 0.0008, 0.8331, 0.0569], ["Si", 0.9999, 0.3338, 0.054], ["C", 0.1667, 0.5, 0.0682], ["C", 0.3333, 0.8333, 0.0682], ["C", 0.1667, 1.0, 0.0682], ["C", 0.3333, 0.3333, 0.0682], ["C", 0.5, 0.6667, 0.0682], ["C", 0.5, 0.1667, 0.0682], ["C", 0.6667, 0.5, 0.0682], ["C", 0.8333, 0.8333, 0.0682], ["C", 0.6667, 1.0, 0.0682], ["C", 0.8333, 0.3333, 0.0682], ["C", 0.0, 0.6667, 0.0682], ["C", 0.0, 0.1667, 0.0682], ["Si", 0.1667, 0.5, 0.1092], ["Si", 0.3333, 0.8333, 0.1092], ["Si", 0.1667, 1.0, 0.1092], ["Si", 0.3333, 0.3333, 0.1092], ["Si", 0.5, 0.6667, 0.1092], ["Si", 0.5, 0.1667, 0.1092], ["Si", 0.6667, 0.5, 0.1092], ["Si", 0.8333, 0.8333, 0.1092], ["Si", 0.6667, 1.0, 0.1092], ["Si", 0.8333, 0.3333, 0.1092], ["Si", 0.0, 0.6667, 0.1092], ["Si", 0.0, 0.1667, 0.1092], ["C", 0.1667, 0.6667, 0.1229], ["C", 0.3333, 0.0, 0.1229], ["C", 0.1667, 0.1667, 0.1229], ["C", 0.3333, 0.5, 0.1229], ["C", 0.5, 0.8333, 0.1229], ["C", 0.5, 0.3333, 0.1229], ["C", 0.6667, 0.6667, 0.1229], ["C", 0.8333, 0.0, 0.1229], ["C", 0.6667, 0.1667, 0.1229], ["C", 0.8333, 0.5, 0.1229], ["C", 0.0, 0.8333, 0.1229], ["C", 0.0, 0.3333, 0.1229], ["Si", 0.1667, 0.6667, 0.1639], ["Si", 0.3333, 0.0, 0.1639], ["Si", 0.1667, 0.1667, 0.1639], ["Si", 0.3333, 0.5, 0.1639], ["Si", 0.5, 0.8333, 0.1639], ["Si", 0.5, 0.3333, 0.1639], ["Si", 0.6667, 0.6667, 0.1639], ["Si", 0.8333, 0.0, 0.1639], ["Si", 0.6667, 0.1667, 0.1639], ["Si", 0.8333, 0.5, 0.1639], ["Si", 0.0, 0.8333, 0.1639], ["Si", 0.0, 0.3333, 0.1639], ["C", 1.0, 0.5, 0.1774], ["C", 0.1667, 0.8333, 0.1774], ["C", 0.0, 0.0, 0.1774], ["C", 0.1667, 0.3333, 0.1774], ["C", 0.3333, 0.6667, 0.1774], ["C", 0.3333, 0.1667, 0.1774], ["C", 0.5, 0.5, 0.1774], ["C", 0.6667, 0.8333, 0.1774], ["C", 0.5, 1.0, 0.1774], ["C", 0.6667, 0.3333, 0.1774], ["C", 0.8333, 0.6667, 0.1774], ["C", 0.8333, 0.1667, 0.1774], ["Si", 1.0, 0.5, 0.2185], ["Si", 0.1667, 0.8333, 0.2185], ["Si", 0.0, 0.0, 0.2185], ["Si", 0.1667, 0.3333, 0.2185], ["Si", 0.3333, 0.6667, 0.2185], ["Si", 0.3333, 0.1667, 0.2185], ["Si", 0.5, 0.5, 0.2185], ["Si", 0.6667, 0.8333, 0.2185], ["Si", 0.5, 1.0, 0.2185], ["Si", 0.6667, 0.3333, 0.2185], ["Si", 0.8333, 0.6667, 0.2185], ["Si", 0.8333, 0.1667, 0.2185], ["C", 0.1667, 0.6667, 0.2322], ["C", 0.3333, 0.0, 0.2322], ["C", 0.1667, 0.1667, 0.2322], ["C", 0.3333, 0.5, 0.2322], ["C", 0.5, 0.8333, 0.2322], ["C", 0.5, 0.3333, 0.2322], ["C", 0.6667, 0.6667, 0.2322], ["C", 0.8333, 0.0, 0.2322], ["C", 0.6667, 0.1667, 0.2322], ["C", 0.8333, 0.5, 0.2322], ["C", 0.0, 0.8333, 0.2322], ["C", 0.0, 0.3333, 0.2322], ["H", 0.1667, 0.6667, 0.2554], ["H", 0.3333, 0.0, 0.2554], ["H", 0.1667, 0.1667, 0.2554], ["H", 0.3333, 0.5, 0.2554], ["H", 0.5, 0.8333, 0.2554], ["H", 0.5, 0.3333, 0.2554], ["H", 0.6667, 0.6667, 0.2554], ["H", 0.8333, 0.0, 0.2554], ["H", 0.6667, 0.1667, 0.2554], ["H", 0.8333, 0.5, 0.2554], ["H", 0.0, 0.8333, 0.2554], ["H", 0.0, 0.3333, 0.2554], ["O", 0.8347, 0.1372, 0.6288], ["N", 0.1295, 0.8753, 0.8603], ["O", 0.4329, 0.6469, 0.6999], ["O", 0.0372, 0.5369, 0.6289], ["O", 0.9095, 0.8692, 0.825], ["N", 0.0653, 0.9081, 0.7722], ["Ti", 0.1778, 0.6855, 0.6523], ["Ca", 0.3003, 0.8533, 0.9404], ["N", 0.9885, 0.6579, 0.7992], ["Ca", 0.5577, 0.3304, 0.6608], ["O", 0.0121, 0.163, 0.6778], ["N", 0.8341, 0.8385, 0.9765], ["Ca", 0.7463, 0.2417, 0.9403], ["O", 0.7287, 0.0523, 0.6835], ["N", 0.156, 0.3513, 0.9593], ["N", 0.1516, 0.6439, 0.7372], ["O", 0.1154, 0.6466, 0.9097], ["Ca", 0.0547, 0.1062, 0.9475], ["O", 0.591, 0.4596, 0.8435], ["Ti", 0.2359, 0.259, 0.8904], ["Ti", 0.0993, 0.4405, 0.9318], ["O", 0.9855, 0.6872, 0.6825], ["O", 0.5086, 0.4841, 0.6316], ["Ca", 0.6538, 0.9252, 0.9386], ["Ti", 0.6251, 0.467, 0.8837], ["Ca", 0.8589, 0.0553, 0.8169], ["O", 0.4827, 0.1111, 0.8525], ["Ti", 0.2537, 0.0693, 0.7741], ["O", 0.6743, 0.8521, 0.6319], ["N", 0.0332, 0.2703, 0.7861], ["Ca", 0.227, 0.3933, 0.7048], ["O", 0.3774, 0.9007, 0.8932], ["O", 0.3167, 0.8404, 0.6867], ["Ti", 0.404, 0.3832, 0.8234], ["O", 0.8641, 0.5675, 0.7329], ["O", 0.571, 0.1914, 0.7108], ["O", 0.3234, 0.1682, 0.6304], ["N", 0.9566, 0.3335, 0.7271], ["O", 0.1435, 0.5441, 0.6838], ["Ti", 0.0045, 0.833, 0.6534], ["Ti", 0.5125, 0.113, 0.89], ["Ca", 0.6232, 0.3726, 0.7469], ["O", 0.3233, 0.2673, 0.6837], ["Ti", 0.8839, 0.2645, 0.7634], ["O", 0.4584, 0.4218, 0.9016], ["Ti", 0.8791, 0.152, 0.8824], ["O", 0.7865, 0.6249, 0.8958], ["Ca", 0.9573, 0.3387, 0.6537], ["O", 0.258, 0.0187, 0.8136], ["O", 0.2173, 0.4295, 0.8983], ["O", 0.5084, 0.5073, 0.9647], ["O", 0.7837, 0.9777, 0.862], ["O", 0.9901, 0.4869, 0.9623], ["Ca", 0.3246, 0.0528, 0.7062], ["Ti", 0.226, 0.3271, 0.7726], ["O", 0.3995, 0.0421, 0.7584], ["O", 0.9398, 0.3076, 0.9132], ["Ti", 0.5517, 0.9925, 0.7652], ["Ca", 0.5403, 0.8512, 0.8663], ["O", 0.6843, 0.3767, 0.9645], ["Ca", 0.7668, 0.4655, 0.813], ["O", 0.8438, 0.6886, 0.6309], ["Ti", 0.1867, 0.1684, 0.656], ["O", 0.1633, 0.3155, 0.6324], ["N", 0.0386, 0.118, 0.8972], ["O", 0.201, 0.1801, 0.7445], ["O", 0.7541, 0.3157, 0.7778], ["Ca", 0.4224, 0.577, 0.9281], ["O", 0.7108, 0.3427, 0.6293], ["Ti", 0.9995, 0.521, 0.713], ["O", 0.6339, 0.3133, 0.9014], ["Ti", 0.8236, 0.6778, 0.7033], ["O", 0.3113, 0.4901, 0.7508], ["N", 0.1548, 0.8268, 0.6322], ["O", 0.4517, 0.8068, 0.7492], ["Ti", 0.2818, 0.0678, 0.8534], ["N", 0.5203, 0.0277, 0.9583], ["O", 0.7332, 0.0849, 0.746], ["Ca", 0.5879, 0.6561, 0.6621], ["O", 0.6387, 0.5392, 0.6997], ["O", 0.1244, 0.9908, 0.6807], ["O", 0.3343, 0.6926, 0.632], ["O", 0.3283, 0.6729, 0.9614], ["O", 0.603, 0.9671, 0.7992], ["Ti", 0.2026, 0.7601, 0.8769], ["N", 0.9995, 0.9982, 0.6317], ["Ca", 0.1564, 0.4367, 0.8484], ["Ti", 0.8587, 0.0118, 0.6551], ["O", 0.7084, 0.5815, 0.7767], ["O", 0.8234, 0.7862, 0.7346], ["O", 0.3202, 0.4873, 0.8113], ["O", 0.8208, 0.3699, 0.6866], ["O", 0.928, 0.2588, 0.8507], ["Ca", 0.5628, 0.6631, 0.7429], ["O", 0.8313, 0.8366, 0.6786], ["O", 0.8418, 0.1247, 0.966], ["O", 0.6722, 0.0848, 0.8984], ["O", 0.1055, 0.8049, 0.9661], ["N", 0.37, 0.2819, 0.7898], ["Ca", 0.229, 0.6296, 0.7822], ["O", 0.2601, 0.6809, 0.8499], ["N", 0.2606, 0.2471, 0.8504], ["O", 0.3353, 0.1355, 0.8958], ["O", 0.5753, 0.7656, 0.905], ["Ca", 0.983, 0.0205, 0.7209], ["Ti", 0.317, 0.7178, 0.7147], ["Ca", 0.9221, 0.6301, 0.9373], ["O", 0.4986, 0.0355, 0.629], ["Ca", 0.52, 0.9078, 0.6592], ["O", 0.2819, 0.1387, 0.9636], ["Ti", 0.7467, 0.2005, 0.7062], ["Ca", 0.4759, 0.3009, 0.9414], ["Ti", 0.9032, 0.6956, 0.7657], ["Ti", 0.0579, 0.8468, 0.8143], ["Ca", 0.8998, 0.8602, 0.8744]]}, "structure_after_r2scan": {"lattice_angstrom": [[9.228, 5.328, 0.0], [-9.228, 5.328, 0.0], [0.0, 0.0, 46.095]], "sites_fractional": [["Si", 0.0062, 0.5076, 0.5924], ["Si", 0.1684, 0.8343, 0.5936], ["Si", 0.0024, 0.0003, 0.593], ["Si", 0.169, 0.3317, 0.5963], ["Si", 0.3343, 0.6705, 0.5954], ["Si", 0.3316, 0.1651, 0.5935], ["Si", 0.502, 0.4966, 0.5959], ["Si", 0.6689, 0.8361, 0.5951], ["Si", 0.5024, 0.0113, 0.5952], ["Si", 0.679, 0.3366, 0.5944], ["Si", 0.8354, 0.6704, 0.5951], ["Si", 0.8347, 0.1625, 0.5927], ["C", 0.1722, 0.6706, 0.5796], ["C", 0.3333, 0.0009, 0.5804], ["C", 0.1676, 0.1684, 0.5802], ["C", 0.3351, 0.5015, 0.583], ["C", 0.5019, 0.838, 0.5826], ["C", 0.5042, 0.3317, 0.5817], ["C", 0.6663, 0.6672, 0.5819], ["C", 0.8346, 0.9976, 0.5798], ["C", 0.6717, 0.1685, 0.5801], ["C", 0.8383, 0.5061, 0.5804], ["C", 0.0017, 0.8339, 0.5803], ["C", 0.0026, 0.3349, 0.5819], ["Si", 0.1679, 0.6677, 0.5393], ["Si", 0.333, 0.9999, 0.5398], ["Si", 0.1667, 0.167, 0.5397], ["Si", 0.3334, 0.5002, 0.5408], ["Si", 0.5002, 0.8341, 0.5407], ["Si", 0.5009, 0.3329, 0.5404], ["Si", 0.6664, 0.6667, 0.5405], ["Si", 0.8331, 0.9989, 0.5394], ["Si", 0.6672, 0.1668, 0.5397], ["Si", 0.8339, 0.5013, 0.5398], ["Si", 0.0002, 0.8332, 0.5397], ["Si", 0.0006, 0.3335, 0.5402], ["C", 0.1667, 0.5, 0.5264], ["C", 0.3333, 0.8333, 0.5264], ["C", 0.1667, 1.0, 0.5264], ["C", 0.3333, 0.3333, 0.5264], ["C", 0.5, 0.6667, 0.5264], ["C", 0.5, 0.1667, 0.5264], ["C", 0.6667, 0.5, 0.5264], ["C", 0.8333, 0.8333, 0.5264], ["C", 0.6667, 1.0, 0.5264], ["C", 0.8333, 0.3333, 0.5264], ["C", 0.0, 0.6667, 0.5264], ["C", 0.0, 0.1667, 0.5264], ["Si", 0.1667, 0.5, 0.4853], ["Si", 0.3333, 0.8333, 0.4853], ["Si", 0.1667, 1.0, 0.4853], ["Si", 0.3333, 0.3333, 0.4853], ["Si", 0.5, 0.6667, 0.4853], ["Si", 0.5, 0.1667, 0.4853], ["Si", 0.6667, 0.5, 0.4853], ["Si", 0.8333, 0.8333, 0.4853], ["Si", 0.6667, 1.0, 0.4853], ["Si", 0.8333, 0.3333, 0.4853], ["Si", 0.0, 0.6667, 0.4853], ["Si", 0.0, 0.1667, 0.4853], ["C", 0.1667, 0.6667, 0.4716], ["C", 0.3333, 0.0, 0.4716], ["C", 0.1667, 0.1667, 0.4716], ["C", 0.3333, 0.5, 0.4716], ["C", 0.5, 0.8333, 0.4716], ["C", 0.5, 0.3333, 0.4716], ["C", 0.6667, 0.6667, 0.4716], ["C", 0.8333, 0.0, 0.4716], ["C", 0.6667, 0.1667, 0.4716], ["C", 0.8333, 0.5, 0.4716], ["C", 0.0, 0.8333, 0.4716], ["C", 0.0, 0.3333, 0.4716], ["Si", 0.1667, 0.6667, 0.4306], ["Si", 0.3333, 0.0, 0.4306], ["Si", 0.1667, 0.1667, 0.4306], ["Si", 0.3333, 0.5, 0.4306], ["Si", 0.5, 0.8333, 0.4306], ["Si", 0.5, 0.3333, 0.4306], ["Si", 0.6667, 0.6667, 0.4306], ["Si", 0.8333, 0.0, 0.4306], ["Si", 0.6667, 0.1667, 0.4306], ["Si", 0.8333, 0.5, 0.4306], ["Si", 0.0, 0.8333, 0.4306], ["Si", 0.0, 0.3333, 0.4306], ["C", 1.0, 0.5, 0.4171], ["C", 0.1667, 0.8333, 0.4171], ["C", 0.0, 0.0, 0.4171], ["C", 0.1667, 0.3333, 0.4171], ["C", 0.3333, 0.6667, 0.4171], ["C", 0.3333, 0.1667, 0.4171], ["C", 0.5, 0.5, 0.4171], ["C", 0.6667, 0.8333, 0.4171], ["C", 0.5, 1.0, 0.4171], ["C", 0.6667, 0.3333, 0.4171], ["C", 0.8333, 0.6667, 0.4171], ["C", 0.8333, 0.1667, 0.4171], ["Si", 1.0, 0.5, 0.376], ["Si", 0.1667, 0.8333, 0.376], ["Si", 0.0, 0.0, 0.376], ["Si", 0.1667, 0.3333, 0.376], ["Si", 0.3333, 0.6667, 0.376], ["Si", 0.3333, 0.1667, 0.376], ["Si", 0.5, 0.5, 0.376], ["Si", 0.6667, 0.8333, 0.376], ["Si", 0.5, 1.0, 0.376], ["Si", 0.6667, 0.3333, 0.376], ["Si", 0.8333, 0.6667, 0.376], ["Si", 0.8333, 0.1667, 0.376], ["C", 0.1667, 0.6667, 0.3623], ["C", 0.3333, 0.0, 0.3623], ["C", 0.1667, 0.1667, 0.3623], ["C", 0.3333, 0.5, 0.3623], ["C", 0.5, 0.8333, 0.3623], ["C", 0.5, 0.3333, 0.3623], ["C", 0.6667, 0.6667, 0.3623], ["C", 0.8333, 0.0, 0.3623], ["C", 0.6667, 0.1667, 0.3623], ["C", 0.8333, 0.5, 0.3623], ["C", 0.0, 0.8333, 0.3623], ["C", 0.0, 0.3333, 0.3623], ["H", 0.1667, 0.6667, 0.3391], ["H", 0.3333, 0.0, 0.3391], ["H", 0.1667, 0.1667, 0.3391], ["H", 0.3333, 0.5, 0.3391], ["H", 0.5, 0.8333, 0.3391], ["H", 0.5, 0.3333, 0.3391], ["H", 0.6667, 0.6667, 0.3391], ["H", 0.8333, 0.0, 0.3391], ["H", 0.6667, 0.1667, 0.3391], ["H", 0.8333, 0.5, 0.3391], ["H", 0.0, 0.8333, 0.3391], ["H", 0.0, 0.3333, 0.3391], ["Si", 0.9978, 0.4956, 0.9987], ["Si", 0.1504, 0.8228, 0.0005], ["Si", 0.9739, 0.9757, 0.0052], ["Si", 0.1629, 0.3365, 0.9973], ["Si", 0.3367, 0.6675, 0.997], ["Si", 0.3137, 0.1518, 0.9984], ["Si", 0.4956, 0.4955, 0.9994], ["Si", 0.6845, 0.8308, 0.0033], ["Si", 0.5038, 0.0102, 0.9946], ["Si", 0.6699, 0.3436, 0.9992], ["Si", 0.8309, 0.6883, 0.0026], ["Si", 0.8328, 0.1579, 0.0009], ["C", 0.1665, 0.6628, 0.0122], ["C", 0.3271, 0.9923, 0.0115], ["C", 0.1517, 0.1597, 0.0118], ["C", 0.3309, 0.4992, 0.0123], ["C", 0.5073, 0.8374, 0.0095], ["C", 0.4912, 0.3249, 0.0119], ["C", 0.656, 0.6561, 0.0163], ["C", 0.8282, 0.0005, 0.0186], ["C", 0.6692, 0.1723, 0.0118], ["C", 0.8366, 0.5109, 0.012], ["C", 0.0004, 0.831, 0.0183], ["C", 0.9966, 0.3309, 0.0131], ["Si", 0.167, 0.6655, 0.0538], ["Si", 0.3329, 0.9985, 0.0533], ["Si", 0.1633, 0.1654, 0.054], ["Si", 0.3325, 0.4999, 0.0537], ["Si", 0.5021, 0.8345, 0.0531], ["Si", 0.4979, 0.3309, 0.0536], ["Si", 0.6642, 0.6641, 0.056], ["Si", 0.8326, 0.0008, 0.0573], ["Si", 0.6666, 0.1675, 0.0536], ["Si", 0.8345, 0.503, 0.0541], ["Si", 0.0008, 0.8329, 0.0572], ["Si", 0.9998, 0.3332, 0.0541], ["C", 0.1667, 0.5, 0.0682], ["C", 0.3333, 0.8333, 0.0682], ["C", 0.1667, 1.0, 0.0682], ["C", 0.3333, 0.3333, 0.0682], ["C", 0.5, 0.6667, 0.0682], ["C", 0.5, 0.1667, 0.0682], ["C", 0.6667, 0.5, 0.0682], ["C", 0.8333, 0.8333, 0.0682], ["C", 0.6667, 1.0, 0.0682], ["C", 0.8333, 0.3333, 0.0682], ["C", 0.0, 0.6667, 0.0682], ["C", 0.0, 0.1667, 0.0682], ["Si", 0.1667, 0.5, 0.1092], ["Si", 0.3333, 0.8333, 0.1092], ["Si", 0.1667, 1.0, 0.1092], ["Si", 0.3333, 0.3333, 0.1092], ["Si", 0.5, 0.6667, 0.1092], ["Si", 0.5, 0.1667, 0.1092], ["Si", 0.6667, 0.5, 0.1092], ["Si", 0.8333, 0.8333, 0.1092], ["Si", 0.6667, 1.0, 0.1092], ["Si", 0.8333, 0.3333, 0.1092], ["Si", 0.0, 0.6667, 0.1092], ["Si", 0.0, 0.1667, 0.1092], ["C", 0.1667, 0.6667, 0.1229], ["C", 0.3333, 0.0, 0.1229], ["C", 0.1667, 0.1667, 0.1229], ["C", 0.3333, 0.5, 0.1229], ["C", 0.5, 0.8333, 0.1229], ["C", 0.5, 0.3333, 0.1229], ["C", 0.6667, 0.6667, 0.1229], ["C", 0.8333, 0.0, 0.1229], ["C", 0.6667, 0.1667, 0.1229], ["C", 0.8333, 0.5, 0.1229], ["C", 0.0, 0.8333, 0.1229], ["C", 0.0, 0.3333, 0.1229], ["Si", 0.1667, 0.6667, 0.1639], ["Si", 0.3333, 0.0, 0.1639], ["Si", 0.1667, 0.1667, 0.1639], ["Si", 0.3333, 0.5, 0.1639], ["Si", 0.5, 0.8333, 0.1639], ["Si", 0.5, 0.3333, 0.1639], ["Si", 0.6667, 0.6667, 0.1639], ["Si", 0.8333, 0.0, 0.1639], ["Si", 0.6667, 0.1667, 0.1639], ["Si", 0.8333, 0.5, 0.1639], ["Si", 0.0, 0.8333, 0.1639], ["Si", 0.0, 0.3333, 0.1639], ["C", 1.0, 0.5, 0.1774], ["C", 0.1667, 0.8333, 0.1774], ["C", 0.0, 0.0, 0.1774], ["C", 0.1667, 0.3333, 0.1774], ["C", 0.3333, 0.6667, 0.1774], ["C", 0.3333, 0.1667, 0.1774], ["C", 0.5, 0.5, 0.1774], ["C", 0.6667, 0.8333, 0.1774], ["C", 0.5, 1.0, 0.1774], ["C", 0.6667, 0.3333, 0.1774], ["C", 0.8333, 0.6667, 0.1774], ["C", 0.8333, 0.1667, 0.1774], ["Si", 1.0, 0.5, 0.2185], ["Si", 0.1667, 0.8333, 0.2185], ["Si", 0.0, 0.0, 0.2185], ["Si", 0.1667, 0.3333, 0.2185], ["Si", 0.3333, 0.6667, 0.2185], ["Si", 0.3333, 0.1667, 0.2185], ["Si", 0.5, 0.5, 0.2185], ["Si", 0.6667, 0.8333, 0.2185], ["Si", 0.5, 1.0, 0.2185], ["Si", 0.6667, 0.3333, 0.2185], ["Si", 0.8333, 0.6667, 0.2185], ["Si", 0.8333, 0.1667, 0.2185], ["C", 0.1667, 0.6667, 0.2322], ["C", 0.3333, 0.0, 0.2322], ["C", 0.1667, 0.1667, 0.2322], ["C", 0.3333, 0.5, 0.2322], ["C", 0.5, 0.8333, 0.2322], ["C", 0.5, 0.3333, 0.2322], ["C", 0.6667, 0.6667, 0.2322], ["C", 0.8333, 0.0, 0.2322], ["C", 0.6667, 0.1667, 0.2322], ["C", 0.8333, 0.5, 0.2322], ["C", 0.0, 0.8333, 0.2322], ["C", 0.0, 0.3333, 0.2322], ["H", 0.1667, 0.6667, 0.2554], ["H", 0.3333, 0.0, 0.2554], ["H", 0.1667, 0.1667, 0.2554], ["H", 0.3333, 0.5, 0.2554], ["H", 0.5, 0.8333, 0.2554], ["H", 0.5, 0.3333, 0.2554], ["H", 0.6667, 0.6667, 0.2554], ["H", 0.8333, 0.0, 0.2554], ["H", 0.6667, 0.1667, 0.2554], ["H", 0.8333, 0.5, 0.2554], ["H", 0.0, 0.8333, 0.2554], ["H", 0.0, 0.3333, 0.2554], ["O", 0.8398, 0.1424, 0.6283], ["N", 0.1217, 0.8482, 0.8652], ["O", 0.4492, 0.653, 0.6974], ["O", 0.029, 0.5295, 0.6278], ["O", 0.9078, 0.8471, 0.8295], ["N", 0.0609, 0.8797, 0.7785], ["Ti", 0.1628, 0.6722, 0.6531], ["Ca", 0.2918, 0.8464, 0.943], ["N", 0.9648, 0.6251, 0.8032], ["Ca", 0.5209, 0.302, 0.6537], ["O", 0.0093, 0.1539, 0.6771], ["N", 0.8339, 0.8376, 0.9773], ["Ca", 0.7468, 0.2324, 0.9415], ["O", 0.7207, 0.0387, 0.6812], ["N", 0.1566, 0.346, 0.9596], ["N", 0.1942, 0.6038, 0.7346], ["O", 0.1115, 0.6207, 0.9122], ["Ca", 0.0446, 0.0981, 0.9491], ["O", 0.5842, 0.4199, 0.8436], ["Ti", 0.23, 0.2366, 0.8921], ["Ti", 0.0951, 0.4283, 0.932], ["O", 0.0006, 0.6877, 0.6793], ["O", 0.506, 0.4836, 0.6309], ["Ca", 0.6402, 0.906, 0.9415], ["Ti", 0.6204, 0.44, 0.8841], ["Ca", 0.8796, 0.043, 0.8191], ["O", 0.4762, 0.0799, 0.8568], ["Ti", 0.255, 0.0229, 0.7792], ["O", 0.6768, 0.8493, 0.6315], ["N", 0.054, 0.239, 0.7843], ["Ca", 0.2465, 0.4123, 0.7018], ["O", 0.3745, 0.8752, 0.8973], ["O", 0.32, 0.8318, 0.6884], ["Ti", 0.3953, 0.3475, 0.8256], ["O", 0.9158, 0.584, 0.7335], ["O", 0.5737, 0.1263, 0.7229], ["O", 0.3156, 0.1606, 0.6291], ["N", 0.9805, 0.3068, 0.7263], ["O", 0.1071, 0.5059, 0.6797], ["Ti", 0.0132, 0.8378, 0.652], ["Ti", 0.5093, 0.0886, 0.8945], ["Ca", 0.6753, 0.3788, 0.737], ["O", 0.3272, 0.2653, 0.6831], ["Ti", 0.9061, 0.2378, 0.7626], ["O", 0.4555, 0.403, 0.9019], ["Ti", 0.8793, 0.1353, 0.8835], ["O", 0.7798, 0.5969, 0.8964], ["Ca", 0.8909, 0.339, 0.6534], ["O", 0.2578, 0.9759, 0.8182], ["O", 0.2153, 0.4088, 0.8984], ["O", 0.5105, 0.5031, 0.9646], ["O", 0.7813, 0.9638, 0.8625], ["O", 0.9887, 0.4767, 0.9626], ["Ca", 0.318, 0.0398, 0.7091], ["Ti", 0.238, 0.2788, 0.7685], ["O", 0.3784, 0.9745, 0.761], ["O", 0.9368, 0.2927, 0.9137], ["Ti", 0.5719, 0.9916, 0.7626], ["Ca", 0.5414, 0.8377, 0.8692], ["O", 0.691, 0.3774, 0.9642], ["Ca", 0.7422, 0.4206, 0.8089], ["O", 0.8411, 0.6883, 0.6306], ["Ti", 0.1821, 0.1679, 0.6557], ["O", 0.168, 0.3112, 0.6318], ["N", 0.0323, 0.0968, 0.8985], ["O", 0.2096, 0.1269, 0.7436], ["O", 0.776, 0.2981, 0.7724], ["Ca", 0.4229, 0.5651, 0.9279], ["O", 0.709, 0.3447, 0.629], ["Ti", 0.0176, 0.4949, 0.7147], ["O", 0.6283, 0.2906, 0.9031], ["Ti", 0.8562, 0.6884, 0.7042], ["O", 0.3469, 0.4539, 0.7503], ["N", 0.1565, 0.8212, 0.6314], ["O", 0.4872, 0.7942, 0.7514], ["Ti", 0.2766, 0.0385, 0.8576], ["N", 0.5156, 0.0294, 0.9576], ["O", 0.767, 0.0554, 0.7439], ["Ca", 0.6243, 0.6559, 0.6608], ["O", 0.6699, 0.5467, 0.7019], ["O", 0.1327, 0.9887, 0.6795], ["O", 0.3232, 0.6836, 0.6319], ["O", 0.3419, 0.6764, 0.9612], ["O", 0.6378, 0.9935, 0.7964], ["Ti", 0.2021, 0.7367, 0.8804], ["N", 0.0016, 0.9979, 0.6309], ["Ca", 0.1625, 0.4266, 0.8502], ["Ti", 0.8619, 0.0156, 0.6537], ["O", 0.7068, 0.5521, 0.7723], ["O", 0.8507, 0.7881, 0.736], ["O", 0.338, 0.4743, 0.8156], ["O", 0.7978, 0.3478, 0.6967], ["O", 0.9384, 0.2419, 0.8515], ["Ca", 0.5893, 0.6429, 0.7415], ["O", 0.8459, 0.8365, 0.6796], ["O", 0.8374, 0.1157, 0.9666], ["O", 0.6708, 0.0645, 0.9003], ["O", 0.0943, 0.7953, 0.9665], ["N", 0.3581, 0.2368, 0.7924], ["Ca", 0.2866, 0.5994, 0.7802], ["O", 0.2707, 0.6691, 0.8532], ["N", 0.2519, 0.2149, 0.8523], ["O", 0.3281, 0.1116, 0.8985], ["O", 0.5938, 0.7542, 0.9062], ["Ca", 0.9812, 0.0224, 0.7198], ["Ti", 0.3605, 0.7363, 0.7172], ["Ca", 0.9079, 0.6097, 0.9395], ["O", 0.5027, 0.0391, 0.6295], ["Ca", 0.5075, 0.8869, 0.657], ["O", 0.2766, 0.1341, 0.9637], ["Ti", 0.7516, 0.1639, 0.7099], ["Ca", 0.4768, 0.2908, 0.9431], ["Ti", 0.9101, 0.6807, 0.7686], ["Ti", 0.0495, 0.8125, 0.82], ["Ca", 0.8802, 0.8346, 0.8787]]}, "definitions": "The barrier for holes is the channel's valence edge less the insulator's, and that for electrons is the insulator's conduction edge less the channel's. By our own rule, the glass's valence edge passes over one filled level for every 20 anions, which in oxides usually puts it 0.2 to 0.7 eV under the highest, and with nitrogen can put it further. Its conduction edge passes over up to as many empty levels that are spread over fewer than ten atoms.", "run_times": ["r²SCAN and HSE06 on the channel's crystal (8 atoms): 8 s on 16 vCPUs (Intel Xeon).", "melt, quench and vibrations of the glass with PET-MAD, 6 runs (109 atoms): 1,620 to 3,304 s each on 4 vCPUs (AMD EPYC).", "r²SCAN relaxation of the glass in the DFT code, 6 runs (109 atoms): 229 to 858 s each on 16 vCPUs (Intel Xeon).", "levels of the glass in the DFT code, once with HSE06 and twice with dielectric-dependent PBE0, 6 runs (109 atoms): 409 to 822 s each on 16 vCPUs (Intel Xeon).", "melt and quench of the insulator on the channel with PET-MAD, 10 runs (283 atoms): 1,119 to 1,711 s each on 16 vCPUs (AMD EPYC).", "r²SCAN relaxation of the stack in the DFT code, 10 runs (379 atoms): 227 to 653 s each on 16 vCPUs (Intel Xeon)."]}